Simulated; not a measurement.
{"formula": "BiNiIn2O6", "space_group": "R3", "property": "phonon spectrum", "method": {"name": "harmonic phonons by finite displacements in r²SCAN+U", "program": "The DFT code for the forces and phonopy 4.13 for the interpolation, with our own scripts for the force constants and sums", "known_error": "In our tests on crystals that r²SCAN makes magnetic metals, the highest optical frequency at Γ, without any longitudinal shift, was typically 4% from the measured one and at worst 19% (12 crystals), but it gave a stable ferromagnet (hcp Co) a large imaginary mode in two programs."}, "notes": ["The force constants are from frozen waves at 4 distinct wavevectors, on a superlattice that is at least 11 Å across.", "The electrons are smeared by 0.15 eV, which weakens any anomaly that comes from the Fermi surface.", "The sums over the modes are given whether or not the crystal survives to each temperature, and leave out anharmonicity, thermal expansion, the electrons' part and the spins' part.", "The k-points can move a metal's low modes far: in our tests a denser mesh raised one by half in one metal, and made a large imaginary one real in another.", "An instability that the Fermi surface causes between the calculated wavevectors could be missed, as could a weak one to a uniform strain.", "The Debye temperature is that of a Debye spectrum with the same mean frequency, and can lie far from the usual one, which rests on the sound waves.", "The dispersion's lines are in the reciprocal axes of the conventional cell, and run from Γ up to the wave that doubles the primitive cell. A point with * is interpolated, which is least sure for the lowest branches, and can make a real mode imaginary.", "Wavevectors q are in the reciprocal axes of the conventional cell.", "The vibrations are calculated without spin–orbit coupling, which can shift them with such heavy atoms.", "The remaining notes are on the crystal's structure and ground state.", "r²SCAN+U can choose the wrong magnetic order, or give one to a crystal that really has none."], "caution": "Some of these results are doubtful; see the notes after them.", "values": {"has_imaginary_modes": false, "highest_frequency_cm-1": 584, "optical_frequencies_at_gamma_cm-1": [116, 144, 144, 172, 177, 177, 219, 219, 232, 255, 255, 270, 298, 298, 335, 352, 352, 378, 385, 385, 454, 454, 486, 488, 530, 530, 582], "frequencies_at_zone_boundary_cm-1": {"q = (0, 1/2, 1)": [57, 81, 100, 108, 116, 131, 151, 160, 176, 183, 223, 229, 238, 265, 275, 284, 299, 311, 320, 359, 368, 388, 407, 429, 470, 493, 508, 524, 554, 570], "q = (1/2, 0, 1/2)": [58, 75, 83, 107, 115, 135, 152, 175, 182, 198, 205, 208, 230, 255, 272, 290, 297, 326, 335, 350, 362, 392, 413, 436, 456, 484, 493, 507, 569, 581], "q = (0, 0, 3/2)": [76, 76, 84, 112, 112, 129, 175, 188, 188, 190, 217, 217, 267, 271, 271, 288, 288, 306, 342, 342, 363, 397, 397, 459, 480, 480, 514, 514, 546, 572]}, "dispersion_cm-1": {"(ζ, 0, 0)": {"ζ = 0": [0, 0, 0, 116, 144, 144, 172, 177, 177, 219, 219, 232, 255, 255, 270, 298, 298, 335, 352, 352, 378, 385, 385, 454, 454, 486, 488, 530, 530, 582], "ζ = 3/4*": [62, 66, 87, 111, 128, 132, 155, 170, 181, 199, 211, 223, 249, 262, 272, 283, 301, 317, 333, 348, 368, 393, 402, 449, 470, 485, 506, 514, 548, 580], "ζ = 3/2": [57, 81, 100, 108, 116, 131, 151, 160, 176, 183, 223, 229, 238, 265, 275, 284, 299, 311, 320, 359, 368, 388, 407, 429, 470, 493, 508, 524, 554, 570]}, "(ζ, ζ, 0)": {"ζ = 0": [0, 0, 0, 116, 144, 144, 172, 177, 177, 219, 219, 232, 255, 255, 270, 298, 298, 335, 352, 352, 378, 385, 385, 454, 454, 486, 488, 530, 530, 582], "ζ = 1/3*": [64, 79, 90, 107, 115, 136, 146, 158, 188, 198, 211, 216, 239, 252, 273, 281, 303, 311, 335, 356, 373, 381, 410, 430, 455, 486, 496, 521, 566, 578], "ζ = 1/2": [57, 81, 100, 108, 116, 131, 151, 160, 176, 183, 223, 229, 238, 265, 275, 284, 299, 311, 320, 359, 368, 388, 407, 429, 470, 493, 508, 524, 554, 570]}, "(0, 0, ζ)": {"ζ = 0": [0, 0, 0, 116, 144, 144, 172, 177, 177, 219, 219, 232, 255, 255, 270, 298, 298, 335, 352, 352, 378, 385, 385, 454, 454, 486, 488, 530, 530, 582], "ζ = 3/4*": [47, 50, 71, 113, 123, 135, 167, 177, 187, 216, 217, 221, 257, 270, 279, 286, 299, 317, 343, 355, 372, 381, 397, 457, 465, 474, 517, 524, 524, 581], "ζ = 3/2": [76, 76, 84, 112, 112, 129, 175, 188, 188, 190, 217, 217, 267, 271, 271, 288, 288, 306, 342, 342, 363, 397, 397, 459, 480, 480, 514, 514, 546, 572]}}, "density_of_states": {"bin_width_cm-1": 40, "percent_of_modes": [0, 6, 9, 8, 9, 8, 10, 8, 8, 8, 4, 5, 8, 4, 4]}, "mean_frequency_cm-1": 293, "mean_frequency_by_element_cm-1": {"Bi": 125, "Ni": 200, "In": 165, "O": 378}, "debye_temperature_of_the_mean_frequency_K": 561, "widest_gap_cm-1": 7, "branch_groups": [{"branches": 23, "range_cm-1": [0, 416], "kinetic_energy_percent": {"O": 49, "In": 25, "Bi": 13, "Ni": 13}}, {"branches": 7, "range_cm-1": [423, 584], "kinetic_energy_percent": {"O": 96}}], "zero_point_energy_meV_per_atom": 54.4, "vibrational_free_energy_meV_per_atom": {"50 K": 54, "100 K": 52, "200 K": 41, "298 K": 22, "600 K": -77, "1000 K": -264}, "vibrational_entropy_J_per_K_mol_atoms": {"50 K": 1.7, "100 K": 6.0, "200 K": 15.2, "298 K": 22.8, "600 K": 38.6, "1000 K": 50.9}, "isochoric_heat_capacity_J_per_K_mol_atoms": {"50 K": 3.6, "100 K": 9.4, "200 K": 17.2, "298 K": 20.7, "600 K": 23.7, "1000 K": 24.5}, "isochoric_specific_heat_at_298_K_J_per_g_K": 0.348, "mean_on_site_force_constant_N_per_m": {"Bi": 271, "Ni": 153, "In": 236, "O": 148}, "rms_displacement_along_one_axis_at_298_K_Å": {"Bi": 0.072, "Ni": 0.074, "In": 0.071, "O": 0.086}, "rms_displacement_along_one_axis_at_0_K_Å": {"Bi": 0.029, "Ni": 0.041, "In": 0.034, "O": 0.057}, "rms_displacement_by_axis_at_298_K_Å": {"Bi": {"c": 0.081, "perpendicular to c": 0.068}, "Ni": {"c": 0.076, "perpendicular to c": 0.073}, "In": {"c": 0.077, "perpendicular to c": 0.068}, "O": {"c": 0.089, "perpendicular to c": 0.084}}}, "structure": {"cell": {"a": 5.506, "c": 14.527}, "sites": [["Bi", "3a", 0, 0, 0], ["Ni", "3a", 0, 0, 0.4908], ["In", "3a", 0, 0, 0.2794], ["In", "3a", 0, 0, 0.7868], ["O", "9b", 0.0104, 0.2895, 0.3935], ["O", "9b", 0.0355, 0.6775, 0.5566]], "relaxed_in": "r²SCAN+U (U = 2.4 eV on Ni)", "starting_structure": "a calculated one from the Alexandria database"}, "ground_state": {"method": "r²SCAN+U", "program": "dft", "energy_above_hull_meV_per_atom": 94, "magnetic_order": "ferromagnetic"}, "notes_on_the_results": {"notes": ["The zone's boundary is listed only where a wave doubles the cell. The softest mode there has 64% of its kinetic energy on Bi and 25% on In. Bi moves furthest.", "It's calculated as a metal, without LO–TO splitting, so if the real crystal has a gap, the top of each band of modes may be too low.", "The forces are those of its calculated ferromagnetic order at 0 K.", "The remaining notes are on the crystal's structure and ground state.", "The crystal comes out as a metal with its U, which suits insulators: a U favours moments, and an order of charges or orbitals that would open a gap can be missed."]}, "run_times": {"this_property": ["r²SCAN+U single point, 93 runs (spin-polarised): from 22 s (10 atoms, 8×8×8 k-mesh) to 2.6 min (20 atoms, 256 k-points) on 16 vCPUs, summing to 2.2 h.", "phonopy, phonon spectrum and thermal properties from given force constants (10 atoms): 3 s on 4 vCPUs (Intel Xeon).", "phonopy, phonon density of states from given force constants (10 atoms): 2 s on 4 vCPUs (Intel Xeon).", "phonopy, phonon dispersion from given force constants (10 atoms): 2 s on 4 vCPUs (Intel Xeon).", "Together these used 34 vCPU-hours."]}}